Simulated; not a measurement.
{"formula": "Tb3InS6", "space_group": "Pnnm", "property": "band gap under pressure", "method": {"name": "r²SCAN, from cells of slightly less and more volume with the shape and atoms relaxed, at 0 K", "program": "our DFT code", "known_error": "In our tests of r²SCAN on nine mostly stiff crystals without moments, the gap's dE/d ln V was on average 1.0 eV from the measured one and its dE/dP 7 meV per GPa, though a soft crystal's error per GPa can be many times that; none of those tests used our PAW files with 4f in the core."}, "notes": ["With 4f held in the core, the band edges are those of the other electrons, and the real crystal may have a 4f level between them.", "The remaining notes are on the crystal's structure and ground state.", "Tb is calculated as trivalent, with its 4f electrons held in the core, so their moment and levels are left out. Its PAW file is pslibrary's, regenerated with an added f projector that was set by agreement with VASP.", "The gap in r²SCAN is typically 20 to 30% too narrow, by our tests."], "values": {"gap_slope_with_pressure_meV_per_GPa": -28.6, "gap_slope_with_log_volume_eV": 2.48, "least_direct_gap_slope_with_log_volume_eV": 2.48, "hydrostatic_bulk_modulus_GPa": 86.6}, "structure": {"cell": {"a": 13.525, "b": 16.493, "c": 3.856}, "sites": [["Tb", "4g", 0.2489, 0.1068, 0], ["Tb", "4g", 0.3106, 0.8539, 0], ["Tb", "4g", 0.4606, 0.2759, 0], ["In", "2a", 0, 0, 0], ["In", "2c", 0, 0.5, 0], ["S", "4g", 0.1122, 0.2536, 0], ["S", "4g", 0.1118, 0.8829, 0], ["S", "4g", 0.182, 0.7132, 0], ["S", "4g", 0.1917, 0.4796, 0], ["S", "4g", 0.4041, 0.5859, 0], ["S", "4g", 0.4798, 0.1046, 0]], "relaxed_in": "r²SCAN", "starting_structure": "a calculated one from the Materials Project"}, "ground_state": {"method": "r²SCAN", "program": "our DFT code", "energy_above_hull_meV_per_atom": 0, "band_gap_eV": 1.31, "magnetic_order_without_4f_moments": "none"}, "notes_on_the_results": {"notes": ["With 2% less and more volume (steps of 0.02 in ln V), and the shape and atoms relaxed, the pressure changes by +1.81 and −1.66 GPa, which is a bulk modulus of 86.6 GPa. Each 1% of volume changes a by 0.38%, b by 0.29% and c by 0.33%.", "The r²SCAN gap changes by −50 meV when squeezed and by +49 meV when stretched, so dE/d ln V is 2.48 eV and dE/dP is −28.6 meV per GPa.", "The gap stays direct, so the least direct gap has nearly the same slope.", "The remaining notes are on the crystal's structure and ground state.", "The crystal's relaxation began in space group P2_12_12 with 40 atoms in the primitive cell, and ended within 0.03 Å of the higher symmetry of space group Pnnm."]}, "run_times": {"this_property": ["Our DFT code, r²SCAN relaxation in a fixed cell, 8 runs (40 atoms, 60 k-points): from 85 s (1 step) to 4.5 min (5 steps) on 16 vCPUs, summing to 22 min.", "Our DFT code, r²SCAN single point with band energies, 3 runs (40 atoms, 12 k-points, bands at 21 k-points): 39 to 79 s each on 16 vCPUs (Intel Xeon), summing to 2.8 min.", "Together these used 6.7 vCPU-hours."]}}